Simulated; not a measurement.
{"formula": "Sc3Zr3MnTe2", "space_group": "P-62m", "property": "plasma frequency and Fermi velocity", "method": {"name": "r²SCAN", "program": "The DFT code and BoltzTraP2 26.3.1", "known_error": "In our tests on 28 metals, its plasma frequencies missed the measured ones by 13% in the median and were mostly too high, most of all in the magnets Fe and FeSn, at 1.7 and 2.6 times the measured."}, "notes": ["BoltzTraP2 interpolated the bands from 652 irreducible k-points. The sums over the Fermi surface are at 300 K, without spin–orbit coupling. The plasma frequency is Drude's, unscreened. All electrons are taken to have one mean free path λ, which isn't calculated. Correlations that make electrons heavier are left out.", "These are the figures of the magnetic order that is given, and can change much with that order.", "The remaining notes are on the crystal's structure and ground state.", "r²SCAN can give a metal moments that are too large, or that the real one lacks, and can choose the wrong order."], "caution": "Some of these results are doubtful; see the notes after them.", "values": {"plasma_frequency_eV": 1.7, "rms_fermi_velocity_1e5_m_per_s": 1.95, "resistivity_times_mean_free_path_1e-16_ohm_m2": 40.1, "lowest_plasma_frequency_eV": 0.81, "highest_plasma_frequency_eV": 2.72, "resistivity_times_mean_free_path_along_best_axis_1e-16_ohm_m2": 17.6, "resistivity_times_mean_free_path_along_worst_axis_1e-16_ohm_m2": 111}, "structure": {"cell": {"a": 7.721, "c": 3.775}, "sites": [["Sc", "3f", 0.2445, 0, 0], ["Zr", "3g", 0.6003, 0, 0.5], ["Mn", "1b", 0, 0, 0.5], ["Te", "2c", "1/3", "2/3", 0]], "relaxed_in": "r²SCAN", "starting_structure": "a calculated one from the Open Quantum Materials Database"}, "ground_state": {"method": "r²SCAN", "program": "dft", "energy_above_hull_meV_per_atom": 81, "magnetic_order": "antiferromagnetic"}, "notes_on_the_results": {"notes": ["The plasma frequency is 0.81 eV in the ab plane and 2.72 along c, with a root mean square of 1.70. On their own k-mesh, these sums have 0.63 states per eV and atom at the Fermi level.", "The resistivity times λ is 111 × 10⁻¹⁶ Ω m² in the ab plane and 17.6 along c, with a harmonic mean of 40.1.", "Its free electrons move almost only along one direction. Such a metal often opens a gap by a Peierls distortion, which needs a larger cell or less symmetry than the relaxation allows.", "The remaining notes are on the crystal's structure and ground state.", "Another structure of this formula, one from OQMD in space group P-62m too but with its atoms arranged differently, lies 62 meV per atom below the crystal.", "In its magnetic order, a distortion shifts atoms by up to 0.02 Å, which is averaged out in the structure that is given."]}, "run_times": {"this_property": ["r²SCAN single point with band energies, 8 runs (18 atoms, 240 k-points, spin-polarised): from 1.7 min (bands at 48 k-points) to 10 min (bands at 320 k-points) on 16 vCPUs, summing to 30 min.", "BoltzTraP2, band interpolation and Boltzmann transport, 4 runs (18 atoms, 24 bands): from 4 s (48 irreducible k-points) to 7 s (652 irreducible k-points) on 4 vCPUs (AMD EPYC), summing to 20 s.", "Together these used 8.1 vCPU-hours."]}}